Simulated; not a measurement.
{"series": "Knocking N, kicked with any ligands of its own, off bare Cu(111), along the normal, after a modification (added N)", "what_changes": "the coverage, and with it the site", "about": "These values are gathered from the members' own records, and the series may have further members that aren't given here. A pair of members is compared in the methods that have both. The methods disagree on it if two put it in opposite orders, each by more than any stated margin, and it's otherwise too close to tell if one is within that margin. Signs are counted likewise. A percentage is null where the mean size is within the margin. Agreement between methods doesn't show that they're right.", "quantities": [{"quantity": "the least kick that takes it off, in eV", "methods_and_checks": ["Molecular dynamics in r²SCAN in VASP, on few k-points, with each threshold found to within 3%. Where surfaces are compared, each has one site, chosen for its few bonds to the host, and beside a foreign atom if any is. It needn't be the easiest site. A group's atoms all get the same velocity, and the threshold for a recoil of just one of them could be quite different. A sample was searched again in other functionals. Three thresholds in r²SCAN were checked against electron-beam damage. A threshold's largest part is the energy to free an atom, which was checked by 24 elements' cohesive energies, without zero-point or spin–orbit terms. In r²SCAN those are a mean of 0.36 eV (6%) off, and the differences between elements 0.51 eV (25%), of which 94% have the right sign. The three thresholds meet the marks that were set beforehand, but those differences miss theirs, of 20%, so a comparison between elemental solids is rough."], "members": [{"member": "1 in the cell, or 1.5 per nm²: N from atom 60, with 3 bonds to Cu", "r²SCAN": 3.69}, {"member": "3 in the cell, or 4.6 per nm²: N from atom 62, with 4 bonds to Cu", "note": "Its own record lists doubts.", "r²SCAN": 5.27}, {"member": "4 in the cell, or 6.1 per nm²: N from atom 61, with 4 bonds to Cu", "r²SCAN": 6.02}, {"member": "6 in the cell, or 9.1 per nm²: N from atom 63, with 3 bonds to Cu", "r²SCAN": 5.6}, {"member": "9 in the cell, or 13.7 per nm²: N from atom 66, with 4 bonds to Cu", "note": "Its own record lists doubts.", "r²SCAN": 6.11}, {"member": "12 in the cell, or 18.2 per nm²: N from atom 45, with 4 bonds to Cu", "note": "Its own record lists doubts.", "r²SCAN": 6.19}]}, {"quantity": "the frozen removal energy, in eV", "methods_and_checks": ["In VASP, on few k-points. The energy to take the kicked atoms far away with every atom frozen, theirs and the slab's, as single points on the r²SCAN structure. The slab and the free atoms are each neutral, and each the lowest that a few starting spins led to. The other methods start from r²SCAN's electronic states, and only rVV10 has long-range dispersion. Nothing relaxes, so it's more than a desorption energy. It can't be measured."], "members": [{"member": "1 in the cell, or 1.5 per nm²: N from atom 60, with 3 bonds to Cu", "r²SCAN": 3.53, "r²SCAN+rVV10": 3.65, "PBEsol": 4.36, "RPBE": 3.26}, {"member": "3 in the cell, or 4.6 per nm²: N from atom 62, with 4 bonds to Cu", "note": "Its own record lists doubts.", "r²SCAN": 4.82, "r²SCAN+rVV10": 4.95, "PBEsol": 5.62, "RPBE": 4.35}, {"member": "4 in the cell, or 6.1 per nm²: N from atom 61, with 4 bonds to Cu", "r²SCAN": 5.35, "r²SCAN+rVV10": 5.47, "PBEsol": 6.11, "RPBE": 4.83}, {"member": "6 in the cell, or 9.1 per nm²: N from atom 63, with 3 bonds to Cu", "r²SCAN": 5.43, "r²SCAN+rVV10": 5.52, "PBEsol": 6.24, "RPBE": 5.08}, {"member": "9 in the cell, or 13.7 per nm²: N from atom 66, with 4 bonds to Cu", "note": "Its own record lists doubts.", "r²SCAN": 5.66, "r²SCAN+rVV10": 5.77, "PBEsol": 6.47, "RPBE": 5.16}, {"member": "12 in the cell, or 18.2 per nm²: N from atom 45, with 4 bonds to Cu", "note": "Its own record lists doubts.", "r²SCAN": 5.59, "r²SCAN+rVV10": 5.73, "PBEsol": 6.38, "RPBE": 5.13}], "agreement": {"margin": 0.1, "all methods": {"on_each_member's_sign": {"agree": 6, "disagree": 0}, "on_each_pair's_order": {"agree": 11, "disagree": 0, "too_close_to_tell": 4}}, "r²SCAN+rVV10 against r²SCAN": {"on_each_member's_sign": {"agree": 6, "disagree": 0}, "on_each_pair's_order": {"agree": 13, "disagree": 0, "too_close_to_tell": 2}, "mean_difference": 0.118, "mean_absolute_difference_as_percent_of_the_mean_size": 2.3, "mean_absolute_difference_in_changes_between_members_as_percent_of_their_mean_size": 2.4}, "PBEsol against r²SCAN": {"on_each_member's_sign": {"agree": 6, "disagree": 0}, "on_each_pair's_order": {"agree": 13, "disagree": 0, "too_close_to_tell": 2}, "mean_difference": 0.8, "mean_absolute_difference_as_percent_of_the_mean_size": 15.8, "mean_absolute_difference_in_changes_between_members_as_percent_of_their_mean_size": 3.2}, "RPBE against r²SCAN": {"on_each_member's_sign": {"agree": 6, "disagree": 0}, "on_each_pair's_order": {"agree": 11, "disagree": 0, "too_close_to_tell": 4}, "mean_difference": -0.428, "mean_absolute_difference_as_percent_of_the_mean_size": 8.5, "mean_absolute_difference_in_changes_between_members_as_percent_of_their_mean_size": 13.1}}}]}